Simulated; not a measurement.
{"material": "amorphous Hf₈₃Si₁₁Y₆ oxide", "family": "amorphous high-κ oxides", "design": {"base": "Hf", "second": "Y", "second_percent": 6, "third": "Si", "third_percent": 11, "fourth": null, "fourth_percent": 0, "nitrogen": 0}, "nominal_atomic_percent": {"Hf": 27.95, "O": 66.33, "Si": 3.7, "Y": 2.02}, "method": "One cell of this glass, which learned potentials quenched from the melt and DFT then relaxed. One cell's values scatter about the glass's. Springs kept the hot anions from pairing. So fast a quench leaves more disorder than a real glass has, and the composition may really crystallise or unmix. VASP then calculated the cells in r²SCAN+rVV10 at one k-point, without spin. A cell counts as relaxed if no force is over 0.15 eV/Å. A learned potential proposes how the ions follow a strain or a field, and directions in which it slides are pinned. That can leave one cell's modulus a fifth too high. The moduli are Voigt's averages, an upper bound. Neighbours are counted within 1.32 times the cation's usual distance to its three nearest anions, and their means are over the cations. The mean bond length averages each kind of bond's median. The formation energy is from the elements' crystals and molecules, whose runs had their own cutoff and k-meshes, with no correction. The electrons' responses are plain r²SCAN's. The spectrum is of independent electrons on a finer mesh, with the empty bands raised by HSE06's shift. Tauc's line is fitted where α is 30,000 to 200,000 per cm, and no gap is given where it ends well below the cells' lowest transitions. The index is at 633 nm, from ε∞ in a finite field, with that spectrum's dispersion.", "check_against_measurements": {"summary": "Against measurements on dense films and bulk glasses of oxides and oxynitrides, this method's mean error, and its root-mean-square error in a change, were: density 1% low and 5% (45 cases); Young's modulus 18% low and 21% (29 cases); index 1% high and 3% (34 cases); dielectric constant κ 3% low and 37% (76 cases); Tauc gap 13% low and 23% (31 cases, and 1 with no value). Over amorphous materials of all sorts, they were 1% high and 2% for 50 bond lengths, and 1% high and 13% for 53 coordination numbers. No formation energy or thermal conductivity was compared.", "properties": {"density": {"bar": "met", "least_change_taken_as_resolved": "12%"}, "Young's modulus": {"bar": "missed, with an error in a change of 21% (23% among films), against a bar of 11% and 64% for predicting no change", "least_change_taken_as_resolved": "26%"}, "refractive index": {"bar": "missed, with an error in a change of 4.1% among films, against a bar of 3.5% and 19% for predicting no change", "least_change_taken_as_resolved": "7%"}, "dielectric constant κ": {"bar": "missed, with an error in a change of 37% (45% among films), against a bar of 15% and 90% for predicting no change", "least_change_taken_as_resolved": "57%"}, "Tauc gap": {"bar": "missed, with an error in a change of 23%, against a bar of 9% and 39% for predicting no change", "least_change_taken_as_resolved": "26%"}, "mean bond length": {"bar": "missed, with an error in a change of 2.7% among films, against a bar of 2% and 22% for predicting no change", "least_change_taken_as_resolved": "4%"}, "mean coordination number": {"bar": "missed, with an error in a change of 13% (15% among films), against a bar of 10% and 69% for predicting no change", "least_change_taken_as_resolved": "17%"}}}, "atoms_in_the_cell": {"Hf": 28, "O": 65, "Si": 3, "Y": 2}, "density_g_per_cm3": 8.775, "youngs_modulus_gpa": 139.782, "mean_coordination": 6.182, "mean_bond_length_angstrom": 2.102, "formation_energy_ev_per_atom": -3.663, "bulk_modulus_gpa": 133.237, "shear_modulus_gpa": 52.742, "failures": [], "structure_from_the_learned_potential": {"cubic_cell_side_angstrom": 10.622, "positions_angstrom": {"Hf": [[10.388, 8.643, 5.734], [8.353, 9.481, 0.837], [5.869, 7.472, 2.228], [7.869, 2.858, 3.442], [7.616, 2.66, 7.443], [8.694, 6.782, 3.413], [6.871, 5.108, 5.619], [5.66, 7.651, 9.626], [4.256, 2.802, 6.044], [2.885, 7.547, 7.13], [4.394, 4.58, 8.782], [5.018, 10.559, 8.414], [5.751, 1.843, 0.578], [6.073, 8.325, 6.085], [0.542, 7.201, 1.083], [0.54, 3.993, 1.915], [3.191, 9.922, 1.008], [0.658, 5.434, 9.028], [0.14, 1.938, 5.626], [2.45, 10.429, 6.166], [0.535, 9.537, 9.358], [0.563, 5.439, 5.238], [5.063, 0.165, 3.522], [8.434, 10.24, 7.937], [3.606, 5.061, 1.162], [8.135, 10.304, 4.053], [0.433, 10.001, 2.663], [2.634, 1.982, 3.355]], "O": [[2.464, 5.372, 4.646], [3.249, 10.6, 4.321], [4.576, 2.168, 4.109], [9.107, 1.441, 6.971], [9.222, 0.092, 2.284], [9.263, 7.439, 1.564], [4.449, 1.474, 9.616], [9.694, 6.789, 5.509], [7.406, 8.818, 2.789], [10.556, 9.362, 0.726], [1.835, 5.756, 1.654], [4.331, 9.174, 6.86], [10.51, 5.72, 3.273], [4.722, 6.706, 0.541], [4.635, 9.126, 2.361], [9.073, 1.527, 4.424], [7.112, 6.749, 7.002], [4.382, 6.561, 8.28], [6.787, 8.186, 0.488], [4.031, 1.01, 6.991], [7.242, 6.02, 2.121], [6.172, 9.934, 4.942], [10.006, 0.825, 9.359], [8.131, 4.612, 7.237], [4.276, 7.169, 5.48], [10.35, 5.273, 0.284], [9.756, 8.729, 3.816], [1.76, 8.356, 5.607], [4.995, 3.929, 10.577], [2.176, 9.165, 8.005], [8.141, 4.814, 4.205], [7.031, 5.911, 9.411], [4.884, 4.716, 5.234], [10.305, 9.473, 7.508], [10.473, 3.842, 5.958], [1.887, 8.598, 1.963], [6.873, 1.021, 3.152], [6.943, 2.965, 5.49], [4.432, 9.269, 9.96], [3.135, 3.564, 7.631], [0.748, 2.768, 3.557], [9.188, 3.59, 2.113], [9.528, 6.336, 8.493], [6.505, 9.004, 8.124], [6.766, 0.923, 8.042], [0.349, 2.568, 0.414], [2.753, 3.403, 1.943], [2.602, 4.866, 9.879], [1.269, 1.069, 7.24], [4.415, 6.029, 2.97], [8.873, 9.133, 9.52], [6.713, 7.005, 4.519], [6.714, 3.186, 1.731], [0.628, 10.568, 4.861], [4.335, 0.966, 1.694], [2.061, 0.044, 10.101], [8.294, 9.369, 6.01], [1.034, 7.462, 9.787], [1.863, 0.591, 2.095], [0.287, 3.403, 8.73], [7.034, 0.387, 0.285], [8.444, 2.995, 9.567], [5.687, 3.597, 7.58], [2.361, 2.291, 5.373], [1.438, 6.097, 7.197]], "Si": [[8.041, 5.983, 8.127], [3.964, 5.877, 4.52], [9.987, 2.414, 9.737]], "Y": [[7.997, 4.691, 0.596], [2.175, 2.024, 8.997]]}}, "structure_relaxed_by_dft": {"cubic_cell_side_angstrom": 10.603, "positions_angstrom": {"Hf": [[10.369, 8.625, 5.722], [8.346, 9.438, 0.828], [5.847, 7.457, 2.229], [7.881, 2.854, 3.424], [7.596, 2.643, 7.414], [8.676, 6.795, 3.392], [6.887, 5.106, 5.592], [5.637, 7.645, 9.61], [4.228, 2.799, 6.054], [2.873, 7.543, 7.119], [4.394, 4.571, 8.765], [5.009, 10.547, 8.407], [5.755, 1.849, 0.57], [6.048, 8.304, 6.069], [0.537, 7.184, 1.075], [0.559, 3.999, 1.893], [3.199, 9.92, 1.012], [0.67, 5.416, 8.991], [0.128, 1.919, 5.662], [2.444, 10.442, 6.162], [0.55, 9.522, 9.337], [0.548, 5.399, 5.201], [5.055, 0.18, 3.525], [8.42, 10.203, 7.938], [3.618, 5.043, 1.168], [8.123, 10.288, 4.048], [0.438, 9.984, 2.652], [2.617, 1.988, 3.359]], "O": [[2.465, 5.319, 4.638], [3.233, 10.595, 4.305], [4.555, 2.18, 4.112], [9.094, 1.42, 6.966], [9.201, 0.085, 2.265], [9.223, 7.429, 1.526], [4.435, 1.488, 9.602], [9.68, 6.765, 5.481], [7.41, 8.777, 2.803], [10.544, 9.326, 0.725], [1.861, 5.762, 1.637], [4.319, 9.16, 6.848], [10.502, 5.738, 3.218], [4.7, 6.697, 0.541], [4.639, 9.124, 2.361], [9.071, 1.52, 4.412], [7.12, 6.752, 6.972], [4.365, 6.553, 8.266], [6.761, 8.177, 0.493], [4.041, 1.008, 6.977], [7.225, 6.015, 2.116], [6.161, 9.918, 4.939], [9.932, 0.8, 9.36], [8.09, 4.599, 7.244], [4.249, 7.153, 5.473], [10.354, 5.274, 0.274], [9.761, 8.711, 3.795], [1.76, 8.364, 5.605], [5.014, 3.922, 10.562], [2.192, 9.172, 8.001], [8.157, 4.819, 4.174], [7.002, 5.912, 9.389], [4.898, 4.703, 5.239], [10.294, 9.445, 7.5], [10.41, 3.83, 5.962], [1.892, 8.596, 1.949], [6.866, 1.021, 3.145], [6.965, 2.972, 5.468], [4.42, 9.264, 9.959], [3.111, 3.575, 7.612], [0.763, 2.835, 3.578], [9.192, 3.579, 2.091], [9.518, 6.314, 8.475], [6.485, 8.98, 8.117], [6.757, 0.912, 8.027], [0.364, 2.56, 0.389], [2.742, 3.387, 1.916], [2.599, 4.811, 9.858], [1.258, 1.065, 7.291], [4.416, 5.998, 2.971], [8.867, 9.071, 9.498], [6.682, 6.995, 4.506], [6.712, 3.19, 1.738], [0.615, 10.558, 4.868], [4.335, 0.979, 1.695], [2.048, 0.06, 10.102], [8.295, 9.355, 5.989], [1.053, 7.437, 9.753], [1.855, 0.607, 2.099], [0.244, 3.398, 8.7], [7.007, 0.368, 0.264], [8.399, 2.989, 9.563], [5.66, 3.547, 7.569], [2.331, 2.227, 5.399], [1.423, 6.078, 7.154]], "Si": [[8.022, 5.982, 8.112], [3.961, 5.847, 4.523], [9.941, 2.399, 9.715]], "Y": [[7.983, 4.695, 0.593], [2.16, 2.059, 9.046]]}}, "run_times": ["melt and quench on the learned potential PET-MAD-S 1.6 (with VASP's single points, to correct its pressure), 6 runs (98 to 101 atoms): 5,364 to 11,746 s each on 4 vCPUs (AMD EPYC).", "r²SCAN+rVV10 relaxation in VASP, 6 runs (98 to 101 atoms): 252 to 369 s each on 16 vCPUs (AMD EPYC, Intel Xeon).", "r²SCAN response to a field in VASP, 4 runs (98 to 101 atoms): 841 to 1,843 s each on 16 vCPUs (AMD EPYC, Intel Xeon).", "r²SCAN+rVV10 force constants in VASP, 4 runs (98 to 101 atoms): 443 to 959 s each on 16 vCPUs (AMD EPYC, Intel Xeon).", "r²SCAN+rVV10 elastic constants in VASP, 6 runs (98 to 101 atoms): 785 to 1,467 s each on 16 vCPUs (AMD EPYC, Intel Xeon).", "HSE06 levels in VASP, 4 runs (98 to 101 atoms): 184 to 274 s each on 16 vCPUs (AMD EPYC).", "r²SCAN optical spectrum in VASP, 4 runs (98 to 101 atoms): 352 to 812 s each on 16 vCPUs (AMD EPYC, Intel Xeon)."]}